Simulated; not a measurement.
{"formula": "AgMnF6", "space_group": "P-1", "property": "band gap", "method": {"name": "HSE06, without phonons or spin–orbit coupling", "program": "dft", "known_error": "In our tests on 44 magnetic insulators of 3d metals, HSE06 missed the measured gap, mostly an edge of absorption, by 0.7 eV on average, and was usually too wide."}, "notes": ["The least direct gap is taken within one spin.", "Coordinates of k are in the reciprocal axes of the conventional cell.", "The remaining notes are on the crystal's structure and ground state.", "r²SCAN+U can choose the wrong magnetic order, or give one to a crystal that really has none."], "values": {"band_gap_eV": 2.29, "gap_type": "indirect", "valence_top_at": "zone-boundary point k = (0, 0.5, 0.5)", "conduction_bottom_at": "zone-boundary point k = (0, 0.5, 0)", "least_direct_gap_eV": 2.38, "least_direct_gap_at": "zone-boundary point k = (0, 0.5, 0)", "sizes_of_the_largest_moments_within_atomic_spheres_μB": {"Mn": 2.49, "Ag": 0.66}}, "structure": {"cell": {"a": 4.91, "b": 5.148, "c": 5.296, "alpha": 65.93, "beta": 89.32, "gamma": 59.11}, "sites": [["Ag", "1a", 0, 0, 0], ["Mn", "1f", 0.5, 0, 0.5], ["F", "2i", 0.1194, 0.1549, 0.2704], ["F", "2i", 0.2668, 0.1631, 0.7313], ["F", "2i", 0.4484, 0.4024, 0.2884]], "relaxed_in": "r²SCAN+U (U = 1.7 eV on Mn)", "starting_structure": "a calculated one, made by putting other elements into a structure from the Materials Project or the Crystallography Open Database and relaxing it with the learned potential PET-OMat"}, "ground_state": {"method": "r²SCAN+U", "program": "dft", "energy_above_hull_meV_per_atom": 0, "band_gap_eV": 0.62, "magnetic_order": "ferrimagnetic"}, "notes_on_the_results": {"notes": ["Both edges belong to the majority spin."]}, "run_times": {"this_property": ["HSE06 single point with band energies (8 atoms, 80 k-points, bands at 6 k-points, spin-polarised): 22 s on 16 vCPUs (AMD EPYC)."]}}